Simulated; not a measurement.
{"formula": "Cs2LiRh3F12", "space_group": "R-3m", "property": "elastic stiffness", "method": {"name": "r²SCAN, from the stresses under strains of about 1% with the atoms relaxed, at 0 K", "program": "dft", "known_error": "In our tests of r²SCAN on semiconductors and insulators without moments, the bulk modulus was typically 6% from the measured one (167 crystals), and the shear modulus 4%, mostly too high (57)."}, "notes": ["The constants are the independent ones, in Voigt's notation, with x along a and y in the plane of a and b.", "The first three moduli are a polycrystal's, as Hill's means of Reuss's and Voigt's bounds, and they give the sound speeds and the Debye temperature. The hydrostatic bulk modulus is a single crystal's, in the limit of zero pressure. The minimum conductivity is Cahill's estimate of what vibrations alone would carry in the same solid fully disordered, at high temperature, and isn't the crystal's.", "An elastically stable crystal can still have unstable vibrations.", "The remaining notes are on the crystal's structure and ground state.", "In our tests on compounds of Rh, Ir, Pd, Pt or Au with oxygen or a halogen, the gap in r²SCAN was typically 30 to 50% narrower than HSE06's, which may itself be too wide."], "structure": {"cell": {"a": 7.262, "c": 18.272}, "sites": [["Cs", "6c", 0, 0, 0.3653], ["Li", "3a", 0, 0, 0], ["Rh", "9d", 0.5, 0, 0.5], ["F", "18h", 0.1331, 0.8669, 0.9381], ["F", "18h", 0.1358, 0.8642, 0.192]], "relaxed_in": "r²SCAN", "starting_structure": "a calculated one from the Alexandria database"}, "values": {"bulk_modulus_GPa": 48.0, "shear_modulus_GPa": 24.9, "young_modulus_GPa": 63.7, "poisson_ratio": 0.28, "elastically_stable": true, "elastic_constants_GPa": {"C11": 96.2, "C12": 35.7, "C13": 22.4, "C33": 82.1, "C44": 18.0, "C14": -3.8}, "density_g_per_cm3": 4.83, "hydrostatic_bulk_modulus_GPa": 47.6, "bulk_modulus_bounds_GPa": [47.6, 48.4], "shear_modulus_bounds_GPa": [23.6, 26.2], "universal_anisotropy_index": 0.56, "bulk_over_shear_modulus": 1.93, "young_moduli_along_x_y_z_GPa": [78.9, 78.9, 74.5], "linear_compressibilities_along_x_y_z_per_TPa": [6.08, 6.08, 8.86], "longitudinal_sound_speed_km_per_s": 4.1, "transverse_sound_speed_km_per_s": 2.27, "mean_sound_speed_km_per_s": 2.53, "debye_temperature_K": 302, "minimum_lattice_thermal_conductivity_W_per_m_K": 0.77}, "ground_state": {"method": "r²SCAN", "program": "dft", "energy_above_hull_meV_per_atom": 0, "magnetic_order": "none"}, "run_times": {"this_property": ["r²SCAN relaxation in a fixed cell for the elastic constants, 5 runs (18 atoms, 4×4×4 k-mesh): from 7 s (1 step) to 10 s (4 steps) on 16 vCPUs, summing to 45 s."]}}